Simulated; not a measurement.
{"material": "Fm-3m Ni(100) on Fm-3m ZrB₁₂(100)", "family": "joints between two conductors", "design": {"substrate": "ZrB12", "film": "Ni", "fit": 1}, "method": "One abrupt interface between two stoichiometric slabs in vacuum, at 0 K, with the film strained to the substrate. Indices are on the axes of each space group's standard setting. Each crystal was relaxed beforehand in r²SCAN+rVV10 in VASP. The learned potential PET-MAD ranked its faces and endings, and with D3 chose the arrangement, and but for magnetic metals and some other magnets set the film's thinning and inner displacements and each slab's far face, which DFT holds as they are. r²SCAN+rVV10 in our DFT code (PAW, 480 eV, dipole correction) relaxed up to 6 Å on each side of the interface, and the same atoms of each slab alone, for up to three pairs of endings. The values are those of the pair with the highest work of separation less the cost of its two cuts, which is the potential's less what the bare slabs gain in DFT.", "check_against_measurements": {"summary": "The works were compared with published values for 30 pairs. The 6 pairs of solid elements, whose values rest on estimated surface energies, were 0.27 J/m² off (root mean square), but the 24 of a metal on a carbide, nitride or boride, mostly measured as liquid drops and then raised by 28% (the median by which the solid metals' calculated surface energies exceed their liquids' measured surface tensions), were 1.3 J/m² too high on average, and their differences hardly beat predicting none (1.15 against 1.26 J/m²). The work functions of 41 faces, nearly all of elements, were 0.31 eV off, and 0.11 eV too low on average. Works between other compounds, and the distance, are unchecked. About a fifth of the library was added after this comparison: most of its magnets, ordered alloys and semimetals, every crystal of over 24 atoms, and those with Pr, Nd or a noble gas.", "properties": {"work of separation": {"bar": "missed, with an error in a change of 1.18 J/m², against a bar of 0.45 and 1.44 for predicting no change", "least_change_taken_as_resolved": "1.45 J/m²"}, "contact potential": {"bar": "missed, with an error in a change of 0.41 eV, against a bar of 0.30 and 0.82 for predicting no change", "least_change_taken_as_resolved": "0.45 eV"}}}, "warnings": ["Nothing tests how far the two crystals would react in time, or whether this interface could be grown. Other faces, endings or oxygen contents can give very different values."], "substrate": {"formula": "ZrB12", "space_group": "Fm-3m", "lattice_lengths_A": [7.388, 7.388, 7.388], "face": "(100)", "cells_in_the_ending": 1, "outer_planes_before_relaxing": "ZrB₄, B₄ at 1.3 Å, B₄ at 2.4 Å", "on_the_relaxed_bare_face": "each element's outermost atom lies at a depth of 0.0 Å for B and 0.3 Å for Zr", "bare_work_function_eV": 3.94}, "film": {"formula": "Ni", "space_group": "Fm-3m", "lattice_lengths_A": [3.469, 3.469, 3.469], "face": "(100)", "cells_in_the_ending": 1, "outer_planes_before_relaxing": "Ni, Ni at 1.7 Å", "note": "The lattice lengths are the unstrained crystal's, and the bare levels the strained film's.", "bare_work_function_eV": 5.05}, "fit": "9 cells of Ni(100) on 2 of ZrB₁₂(100), with [01-1] along [001], in 54.6 Å² and 141 atoms; the film is strained by +0.4% and +0.4% in the plane and −0.4% along its normal", "values": {"work_of_separation_J_per_m2": 4.41, "shortest_distance_across_A": 2.04, "contact_potential_eV": 1.11}, "standard_errors": {}, "definitions": {"work_of_separation_J_per_m2": "The energy to part the interface into two relaxed slabs, with the film still strained.", "shortest_distance_across_A": "The shortest distance between an atom of the substrate and one of the film.", "contact_potential_eV": "The film's work function less the substrate's, on the bare faces that join."}, "search": ["the learned potential PET-MAD, with D3's dispersion, relaxed 32 placings of 2 pairs of endings, and has a work of separation of 4.97 J/m² for this one", "ZrB₁₂ ends, before relaxing and in one cell of its face, in ZrB₄, B₄ at 1.3 Å, B₄ at 2.4 Å", "in the search, ferromagnetic Ni kept its bulk's structure throughout"], "other_endings": ["in the same DFT with ZrB₁₂ ending in B₄, B₄ at 1.2 Å, ZrB₄ at 2.4 Å, which ranks 0.46 J/m² behind: contact potential +0.20 eV and work of separation 4.04 J/m², with a bare work function of 4.85 eV for ZrB₁₂ and Ni–B nearest across (its joined cell's furthest atom, of B, moved 0.95 Å)"], "bonding": "shortest distance across 2.04 Å (Ni–B, the film's atom first); contacts within 1.17 times their covalent radii and 0.7 Å of both atoms' shortest: Ni–B 29.3 per nm² at 2.04–2.05 Å, Ni–Zr 1.8 per nm² at 2.39 Å", "structure": {"cell_A": [[5.224, 5.224, 0.0], [-5.224, 5.224, 0.0], [0.0, 0.0, 35.84]], "symbols": "B B B B B B B B Zr B B B B B B B B B B B B Zr B B B B B B B B B B B B Zr B B B B B B B B B B B B Zr B B B B B B B B B B B B Zr B B B B B B B B B B B B Zr B B B B Ni Ni Ni Ni Ni Ni Ni Ni Ni Ni Ni Ni Ni Ni Ni Ni Ni Ni Ni Ni Ni Ni Ni Ni Ni Ni Ni Ni Ni Ni Ni Ni Ni Ni Ni Ni Ni Ni Ni Ni Ni Ni Ni Ni Ni Ni Ni Ni Ni Ni Ni Ni Ni Ni Ni Ni Ni Ni Ni Ni Ni Ni Ni", "substrate_atoms": 78, "positions_from_the_learned_potential_A": [[-4.23, 6.22, 7.0], [-0.99, 9.45, 7.0], [0.59, 4.64, 7.06], [-0.59, 5.82, 7.07], [-3.26, 7.18, 7.84], [3.27, 3.27, 7.85], [1.58, 3.64, 8.04], [-1.58, 6.81, 8.05], [0.0, 10.45, 9.5], [0.85, 2.58, 9.26], [-0.85, 7.86, 9.26], [-2.64, 6.07, 9.26], [2.63, 4.38, 9.26], [3.51, 3.51, 10.52], [-3.51, 6.94, 10.52], [-1.74, 6.96, 10.53], [1.74, 3.48, 10.54], [4.34, 4.34, 11.74], [0.89, 0.89, 11.74], [-0.89, 6.11, 11.74], [0.89, 4.34, 11.74], [-2.61, 7.84, 13.21], [-1.76, 5.22, 13.0], [-3.44, 5.22, 12.99], [0.0, 3.46, 13.0], [-0.0, 1.78, 12.99], [-4.32, 6.12, 14.22], [-0.9, 9.55, 14.23], [0.89, 4.33, 14.27], [-0.89, 6.12, 14.27], [-3.52, 6.93, 15.5], [-1.7, 8.74, 15.51], [1.72, 3.5, 15.52], [-1.72, 6.94, 15.52], [-0.0, 0.0, 16.3], [0.9, 2.61, 16.82], [-0.9, 7.83, 16.82], [-2.61, 6.13, 16.82], [2.61, 4.32, 16.82], [1.0, 6.22, 7.0], [-0.99, 4.23, 7.0], [-4.63, 4.64, 7.06], [-0.59, 0.59, 7.07], [1.96, 7.18, 7.84], [-1.96, 3.27, 7.85], [1.58, 8.87, 8.04], [-1.58, 1.58, 8.05], [0.0, 5.22, 9.5], [0.85, 7.81, 9.26], [-0.85, 2.64, 9.26], [2.58, 6.07, 9.26], [-2.59, 4.38, 9.26], [-1.71, 3.51, 10.52], [1.72, 6.94, 10.52], [-1.74, 1.74, 10.53], [1.74, 8.71, 10.54], [-0.89, 4.34, 11.74], [0.89, 6.11, 11.74], [4.34, 6.11, 11.74], [-4.34, 4.34, 11.74], [-2.61, 2.62, 13.2], [3.44, 5.22, 12.99], [1.76, 5.22, 13.0], [0.0, 8.66, 12.99], [-0.0, 6.99, 13.0], [0.89, 6.12, 14.27], [-0.89, 4.33, 14.27], [-4.32, 4.32, 14.23], [4.33, 6.12, 14.22], [1.72, 6.95, 15.51], [-1.72, 3.5, 15.52], [1.71, 8.74, 15.51], [3.52, 6.93, 15.5], [0.0, 5.22, 16.42], [0.9, 7.83, 16.82], [-0.9, 2.6, 16.82], [2.61, 6.13, 16.82], [-2.61, 4.32, 16.82], [-3.48, 6.96, 28.84], [-1.74, 6.96, 27.11], [-3.48, 6.96, 25.39], [-1.74, 6.96, 23.66], [-3.48, 6.96, 21.93], [-1.74, 6.96, 20.21], [-3.48, 6.96, 18.48], [-1.74, 8.7, 28.84], [0.0, 8.7, 27.11], [-1.74, 8.7, 25.39], [0.0, 8.7, 23.66], [-1.74, 8.7, 21.93], [0.0, 8.7, 20.21], [-1.74, 8.7, 18.48], [0.0, 10.44, 28.84], [-3.48, 5.22, 27.11], [0.0, 10.44, 25.39], [-3.48, 5.22, 23.66], [0.0, 10.44, 21.93], [-3.48, 5.22, 20.21], [0.0, 10.44, 18.48], [-1.74, 5.22, 28.84], [0.0, 5.22, 27.11], [-1.74, 5.22, 25.39], [0.0, 5.22, 23.66], [-1.74, 5.22, 21.93], [0.0, 5.22, 20.21], [-1.74, 5.22, 18.48], [0.0, 6.96, 28.84], [1.74, 6.96, 27.11], [0.0, 6.96, 25.39], [1.74, 6.96, 23.66], [0.0, 6.96, 21.93], [1.74, 6.96, 20.21], [0.0, 6.96, 18.48], [1.74, 8.7, 28.84], [-1.74, 3.48, 27.11], [1.74, 8.7, 25.39], [-1.74, 3.48, 23.66], [1.74, 8.7, 21.93], [-1.74, 3.48, 20.21], [1.74, 8.7, 18.48], [0.0, 3.48, 28.84], [1.74, 3.48, 27.11], [0.0, 3.48, 25.39], [1.74, 3.48, 23.66], [0.0, 3.48, 21.93], [1.74, 3.48, 20.21], [0.0, 3.48, 18.48], [1.74, 5.22, 28.84], [3.48, 5.22, 27.11], [1.74, 5.22, 25.39], [3.48, 5.22, 23.66], [1.74, 5.22, 21.93], [3.48, 5.22, 20.21], [1.74, 5.22, 18.48], [3.48, 6.96, 28.84], [0.0, 1.74, 27.11], [3.48, 6.96, 25.39], [0.0, 1.74, 23.66], [3.48, 6.96, 21.93], [0.0, 1.74, 20.21], [3.48, 6.96, 18.48]], "relaxed_positions_A": [[-4.23, 6.22, 7.0], [-0.99, 9.45, 7.0], [0.59, 4.64, 7.06], [-0.59, 5.82, 7.07], [-3.26, 7.18, 7.84], [3.27, 3.27, 7.85], [1.58, 3.64, 8.04], [-1.58, 6.81, 8.05], [0.0, 10.45, 9.5], [0.85, 2.58, 9.26], [-0.85, 7.86, 9.26], [-2.64, 6.07, 9.26], [2.63, 4.38, 9.26], [3.51, 3.51, 10.52], [-3.51, 6.94, 10.52], [-1.74, 6.96, 10.53], [1.74, 3.48, 10.54], [4.34, 4.34, 11.74], [0.89, 0.89, 11.74], [-0.89, 6.11, 11.74], [0.89, 4.34, 11.74], [-2.61, 7.84, 12.94], [-1.79, 5.22, 12.97], [-3.46, 5.22, 13.01], [-0.0, 3.43, 12.97], [-0.0, 1.77, 13.01], [-4.34, 6.11, 14.28], [-0.88, 9.57, 14.28], [0.91, 4.32, 14.19], [-0.91, 6.13, 14.19], [-3.54, 6.9, 15.56], [-1.68, 8.77, 15.57], [1.75, 3.47, 15.4], [-1.75, 6.98, 15.4], [0.0, 0.01, 16.45], [0.94, 2.81, 16.76], [-0.94, 7.63, 16.77], [-2.41, 6.16, 16.76], [2.41, 4.29, 16.76], [1.0, 6.22, 7.0], [-0.99, 4.23, 7.0], [-4.63, 4.64, 7.06], [-0.59, 0.59, 7.07], [1.96, 7.18, 7.84], [-1.96, 3.27, 7.85], [1.58, 8.87, 8.04], [-1.58, 1.58, 8.05], [0.0, 5.22, 9.5], [0.85, 7.81, 9.26], [-0.85, 2.64, 9.26], [2.58, 6.07, 9.26], [-2.59, 4.38, 9.26], [-1.71, 3.51, 10.52], [1.72, 6.94, 10.52], [-1.74, 1.74, 10.53], [1.74, 8.71, 10.54], [-0.89, 4.34, 11.74], [0.89, 6.11, 11.74], [4.34, 6.11, 11.74], [-4.34, 4.34, 11.74], [-2.61, 2.61, 12.94], [3.46, 5.23, 13.01], [1.79, 5.22, 12.97], [0.0, 8.68, 13.01], [-0.0, 7.02, 12.97], [0.9, 6.12, 14.19], [-0.9, 4.33, 14.19], [-4.33, 4.33, 14.28], [4.33, 6.12, 14.28], [1.74, 6.96, 15.4], [-1.74, 3.49, 15.4], [1.69, 8.76, 15.58], [3.53, 6.91, 15.58], [0.0, 5.22, 16.32], [0.93, 7.62, 16.76], [-0.92, 2.82, 16.76], [2.4, 6.15, 16.76], [-2.4, 4.3, 16.76], [-3.48, 6.96, 28.84], [-1.74, 6.96, 27.11], [-3.48, 6.96, 25.38], [-1.74, 6.96, 23.66], [-3.48, 6.97, 21.94], [-1.75, 6.97, 20.2], [-3.5, 6.95, 18.32], [-1.74, 8.71, 28.84], [0.0, 8.71, 27.11], [-1.74, 8.71, 25.38], [0.0, 8.71, 23.66], [-1.75, 8.7, 21.94], [0.0, 8.65, 20.24], [-1.72, 8.73, 18.31], [0.0, 10.45, 28.84], [-3.48, 5.22, 27.11], [0.0, 10.45, 25.38], [-3.48, 5.22, 23.66], [0.0, 10.45, 21.93], [-3.43, 5.22, 20.24], [0.0, 10.45, 18.84], [-1.74, 5.22, 28.84], [0.0, 5.22, 27.11], [-1.74, 5.22, 25.38], [0.0, 5.22, 23.66], [-1.73, 5.22, 21.93], [0.0, 5.22, 20.19], [-1.77, 5.22, 18.47], [0.0, 6.96, 28.84], [1.74, 6.96, 27.11], [0.0, 6.96, 25.38], [1.74, 6.96, 23.66], [0.0, 6.95, 21.93], [1.75, 6.98, 20.19], [0.0, 6.99, 18.47], [1.74, 8.71, 28.84], [-1.74, 3.48, 27.11], [1.74, 8.71, 25.38], [-1.74, 3.48, 23.66], [1.75, 8.7, 21.94], [-1.75, 3.47, 20.19], [1.72, 8.73, 18.29], [0.0, 3.48, 28.84], [1.74, 3.48, 27.11], [0.0, 3.48, 25.38], [1.74, 3.48, 23.66], [-0.0, 3.49, 21.93], [1.75, 3.47, 20.2], [0.0, 3.46, 18.47], [1.74, 5.22, 28.84], [3.48, 5.22, 27.11], [1.74, 5.22, 25.38], [3.48, 5.22, 23.66], [1.73, 5.22, 21.93], [3.43, 5.22, 20.24], [1.77, 5.22, 18.47], [3.48, 6.96, 28.84], [0.0, 1.74, 27.11], [3.48, 6.96, 25.38], [0.0, 1.74, 23.66], [3.48, 6.97, 21.94], [-0.0, 1.8, 20.24], [3.51, 6.94, 18.3]], "largest_force_eV_per_A": 0.055}, "run_times": ["structure search with the learned potential PET-MAD and D3 (141 atoms): 210 s on 16 vCPUs (Intel Xeon).", "r²SCAN+rVV10 relaxation of a slab in our DFT code, 5 runs (63 to 141 atoms): 25 to 1,326 s each on 16 vCPUs (AMD EPYC).", "r²SCAN+rVV10 single point of a slab in our DFT code, 5 runs (63 to 141 atoms): 17 to 674 s each on 16 vCPUs (AMD EPYC)."]}